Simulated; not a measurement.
{"formula": "ZnCrO3", "space_group": "C2/c", "property": "orbital make-up of the electronic states", "method": {"name": "r²SCAN+U (U = 1 eV on Cr), with Löwdin's projections of the states", "program": "our DFT code", "known_error": "In our tests on eleven compounds of Cr to Ni, VASP's U, which acts on other orbitals than our DFT code's, gave the d states 1 to 9 points more of the valence edge, in one made the lowest empty state another band's, and moved the d states' centre up by up to 0.4 eV and the anion's p down by up to 0.6 in the five where those were compared, while another choice of orbitals often changes a share by 10 to 60% of itself."}, "notes": ["Our DFT code projects the states on free atoms' orbitals, made orthogonal by Löwdin's method, and our own script averages over energy, so counts and shares are approximate.", "A shell's centre is the mean energy of the middle 80% of its filled states, over all its element's atoms, and its marks are the means around their 10% and 90% points. Its count includes its share of the bonds, so a formally empty shell has one too.", "What a shell has below the lowest energy that is counted, as in the 2s bands of N, O and F, is left out, so its count can be short.", "In our tests against measurement (in arXiv:1505.05245 and arXiv:2007.11150), r²SCAN put the d states of Zn and Cd 1.6 to 3.2 eV too high.", "Energies are from the valence-band top, and states are counted down to −12 eV, or −17 for Zn 3d. A shell may have gaps between its marks, so its centre is a mean and needn't be a level. Weight in a distant band can pull a mark far out, and the centre too.", "The U lowers the filled states of the shell that it acts on and raises the empty ones, so these figures depend on its size.", "The shares of the highest filled and the lowest empty state are means over any states that are degenerate with them. Those within 0.3 eV can differ, since a flatter band nearby can outweigh that state.", "The rest of the states lies in shells that aren't named, such as most elements' outer s, or in no orbital, as between the atoms. Most metals' empty p shells aren't projected on, so their neighbours' counts and shares take in part of that weight.", "The remaining notes are on the crystal's structure and ground state.", "r²SCAN+U can choose the wrong magnetic order, or give one to a crystal that really has none."], "caution": "The crystal's structure or ground state is in some doubt; see the notes after the results.", "structure": {"cell": {"a": 9.694, "b": 8.497, "c": 5.152, "beta": 96.73}, "sites": [["Zn", "8f", 0.1969, 0.0963, 0.309], ["Cr", "4e", 0, 0.4031, 0.25], ["Cr", "4e", 0, 0.7696, 0.25], ["O", "8f", 0.1005, 0.415, 0.6093], ["O", "8f", 0.1032, 0.2602, 0.0982], ["O", "8f", 0.1291, 0.1007, 0.6488]], "relaxed_in": "r²SCAN+U (U = 1 eV on Cr)", "starting_structure": "a calculated one from the Alexandria database"}, "values": {"filled_shells": {"Zn 3d": {"electrons_per_atom": 9.9, "centre_eV": -5.41, "lower_mark_eV": -6.5, "upper_mark_eV": -3.0}, "Cr 3d": {"electrons_per_atom": 3.9, "centre_eV": -3.52, "lower_mark_eV": -6.5, "upper_mark_eV": -0.8}, "O 2p": {"electrons_per_atom": 5.0, "centre_eV": -3.84, "lower_mark_eV": -6.5, "upper_mark_eV": -1.5}}, "shares_within_0.3_eV_of_the_valence_band_top_percent": {"O 2p": 52, "Cr 3d": 39, "Zn 3d": 5, "the rest": 4}, "shares_within_0.3_eV_of_the_conduction_band_bottom_percent": {"Cr 3d": 59, "O 2p": 33, "Zn 3d": 1, "the rest": 6}, "shares_of_the_highest_filled_state_percent": {"O 2p": 57, "Cr 3d": 35, "Zn 3d": 5, "the rest": 2}, "shares_of_the_lowest_empty_state_percent": {"Cr 3d": 63, "O 2p": 29, "the rest": 7}, "other_spins_edge_below_the_valence_band_top_eV": 1.24, "other_spins_edge_above_the_conduction_band_bottom_eV": 1.83, "top_and_bottom_have_opposite_spins": false}, "ground_state": {"method": "r²SCAN+U", "program": "our DFT code", "energy_above_hull_meV_per_atom": 78, "magnetic_order": "ferromagnetic"}, "notes_on_the_results": {"notes": ["The remaining notes are on the crystal's structure and ground state.", "The electrons with a U may settle in several states, and this is the lowest that a search found in this cell.", "In our tests on oxides of tetravalent or pentavalent Cr, so narrow a gap in r²SCAN with a U was typically a quarter of HSE06's. So it may be several times too narrow, though the only one that we could set against measurement was too wide."]}, "run_times": {"this_property": ["Our DFT code, r²SCAN+U single point with density of states (20 atoms, 150 k-points, 891-point k-mesh for the density of states, spin-polarised): 87 s on 16 vCPUs (AMD EPYC)."]}}